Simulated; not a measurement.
{"formula": "SrRhPtGe2", "space_group": "I-4m2", "property": "optical response and colour of a metal", "method": {"name": "r²SCAN", "program": "dft", "known_error": "In our tests on 21 metals, its reflectance near 633 nm missed the measured one by 4 percentage points in the median, but by 19 to 28 in copper, TiN and AuAl₂, and in an earlier test by 38 in VN."}, "notes": ["The spectrum is that of independent particles, without local fields or spin–orbit coupling. The free electrons' damping isn't calculated, but taken as 0.1 eV. The transitions between bands are smeared by 0.1 eV, and their lifetimes, which would smooth peaks and dips, are left out.", "A reflectance is a flat surface's at normal incidence, and the colour is that of its mirror reflection in daylight. They and ε are means over polarisations. The film is free-standing and has that mean ε, and the sunlight is AM1.5G. The sphere is far smaller than the wavelength, and a value for a range is a mean over photon energy. The dip is the lowest clear local minimum from 390 to 750 nm, and its place is only rough.", "The lowest plasmon is taken as the first energy at which ε₁ rises through zero with an ε₂ under 2, or under 5 if that zero is sharp. The strongest peak of energy loss can lie far higher. Over 8 eV ε₁ often grazes zero, so the plasmon can be many eV wide, and another zero could have counted. Its energy hasn't been tested against measurement."], "caution": "The crystal's structure or ground state is in some doubt; see the notes after the results.", "structure": {"cell": {"a": 4.218, "c": 10.843}, "sites": [["Sr", "2a", 0, 0, 0], ["Rh", "2c", 0, 0.5, 0.25], ["Pt", "2d", 0, 0.5, 0.75], ["Ge", "4e", 0, 0, 0.3725]], "relaxed_in": "r²SCAN", "starting_structure": "a calculated one from the Alexandria database"}, "values": {"unscreened_plasma_energy_of_free_electrons_eV": 3.97, "least_unscreened_plasma_energy_over_polarisations_eV": 3.8, "polarisation_of_plasmon_and_onset": "along c", "lowest_plasmon_eV": 14.17, "interband_onset_eV": null, "reflectance_percent": {"450 nm": 40, "550 nm": 44, "633 nm": 49, "650 nm": 51}, "permittivity_at_633_nm": {"ε1": -0.93, "ε2": 14}, "dip_in_reflectance": {"wavelength_nm": 460, "reflectance_percent": 40}, "interband_ε2": {"0.5 eV": 54, "0.75 eV": 30, "1 eV": 24, "1.25 eV": 17, "1.5 eV": 13, "2 eV": 13, "3 eV": 13, "5 eV": 6.1}, "plasmonic_quality_−ε1/ε2_at_633_nm": 0.07, "colour_CIELAB": {"L*": 72, "a*": 1, "b*": 3, "C*": 4}, "sunlight_absorbed_by_an_opaque_piece_percent": 47, "daylight_through_a_10_nm_film_percent": 35, "width_of_hyperbolic_range_eV": 0.0, "absorption_of_a_small_sphere_in_water_um2_per_um3": {"400 to 700 nm": 19, "700 to 1350 nm": 7.3}, "mean_interband_ε2_from_800_to_2500_nm": 25}, "ground_state": {"method": "r²SCAN", "program": "dft", "energy_above_hull_meV_per_atom": 52, "magnetic_order": "none"}, "notes_on_the_results": {"notes": ["The free electrons' plasma energy is 3.97 eV (3.8 across c and 4.3 along c). The plasmon is given for light polarised along c, where the crystal conducts best. That polarisation's ε₁ first rises through zero at 2.12 eV, but with an ε₂ of 8.9 that is too damped to count as a plasmon. The lowest zero that is sharp, or has little loss, is the plasmon at 14.17 eV.", "For light polarised along c, the ε₂ of the transitions between bands is already over 1 at 0.3 eV, the lowest energy that is looked at, so no onset is given. A clear window, in which it stays under 1 just above the plasmon, is looked for only where the plasmon lies under 5 eV.", "At 633 nm, depending on the polarisation, it reflects 52% across c and 45% along c, a contrast of 7 points.", "Between 0.5 and 5 eV, a small sphere of it in water absorbs with its most prominent peak at 4.32 eV, where its cross-section for each volume is 62 μm² per μm³ and ε is −1.1 + 5.6i for the polarisation that absorbs most. The sphere's plasmon needs ε₁ near −3.5 and a small ε₂.", "From 3.06 eV to 4.57 eV, ε₁ is negative for one polarisation and positive for another, and that is the widest of several such stretches. But to count as hyperbolic it has to be larger in size than ε₂ in both, and no such range is 0.05 eV wide. Within that stretch it comes nearest at 3.85 eV, where ε is −2.9 + 7.8i across c and 2.9 + 7.8i along c.", "The remaining notes are on the crystal's structure and ground state.", "Another structure of this formula, one built by analogy with a form of SrRhPtSn₂, in space group P4/nmm, lies 46 meV per atom below the crystal."]}, "run_times": {"this_property": ["r²SCAN single point with independent-particle optics (5 atoms, 600 k-points, 82 bands, k·p interpolation between the k-points): 52 s on 4 vCPUs (Intel Xeon)."]}}